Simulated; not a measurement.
{"formula": "Ga2Sn", "space_group": "I4/mmm", "property": "optical response and colour of a metal", "method": {"name": "r²SCAN", "program": "dft", "known_error": "In our tests on 21 metals, its reflectance near 633 nm missed the measured one by 4 percentage points in the median, but by 19 to 28 in copper, TiN and AuAl₂, and in an earlier test by 38 in VN."}, "notes": ["The spectrum is that of independent particles, without local fields or spin–orbit coupling. The free electrons' damping isn't calculated, but taken as 0.1 eV. The transitions between bands are smeared by 0.1 eV, and their lifetimes, which would smooth peaks and dips, are left out.", "A reflectance is a flat surface's at normal incidence, and the colour is that of its mirror reflection in daylight. They and ε are means over polarisations. The film is free-standing and has that mean ε, and the sunlight is AM1.5G. The sphere is far smaller than the wavelength, and a value for a range is a mean over photon energy.", "The lowest plasmon is taken as the first energy at which ε₁ rises through zero with an ε₂ under 2, or under 5 if that zero is sharp. The strongest peak of energy loss can lie far higher. Over 8 eV ε₁ often grazes zero, so the plasmon can be many eV wide, and another zero could have counted. Its energy hasn't been tested against measurement.", "The remaining notes are on the crystal's structure and ground state.", "r²SCAN puts grey tin, the reference for Sn, about 0.1 eV per atom too far below white tin, the metal (against the real difference in Mehl et al., arXiv:2010.07168). So a metal's formation energy can be about 0.1 eV too high for each Sn atom, as our fit to measured intermetallics also finds, with a wide scatter. That changes its energy above the hull only where elemental Sn is a competing phase."], "caution": "The crystal's structure or ground state is in some doubt; see the notes after the results.", "structure": {"cell": {"a": 3.263, "c": 11.927}, "sites": [["Ga", "4e", 0, 0, 0.3201], ["Sn", "2a", 0, 0, 0]], "relaxed_in": "r²SCAN", "starting_structure": "a calculated one from the Alexandria database"}, "values": {"unscreened_plasma_energy_of_free_electrons_eV": 11.39, "least_unscreened_plasma_energy_over_polarisations_eV": 10.14, "polarisation_of_plasmon_and_onset": "across c", "lowest_plasmon_eV": 13.5, "interband_onset_eV": null, "reflectance_percent": {"450 nm": 91, "550 nm": 90, "633 nm": 91, "650 nm": 90}, "permittivity_at_633_nm": {"ε1": -53, "ε2": 21}, "interband_ε2": {"0.5 eV": 88, "0.75 eV": 58, "1 eV": 39, "1.25 eV": 37, "1.5 eV": 44, "2 eV": 18, "3 eV": 5.6, "5 eV": 1.2}, "plasmonic_quality_−ε1/ε2_at_633_nm": 2.5, "colour_CIELAB": {"L*": 96, "a*": 0, "b*": 0, "C*": 0}, "sunlight_absorbed_by_an_opaque_piece_percent": 9, "daylight_through_a_10_nm_film_percent": 9, "width_of_hyperbolic_range_eV": 0.0, "absorption_of_a_small_sphere_in_water_um2_per_um3": {"400 to 700 nm": 2.7, "700 to 1350 nm": 0.85}, "mean_interband_ε2_from_800_to_2500_nm": 49}, "ground_state": {"method": "r²SCAN", "program": "dft", "energy_above_hull_meV_per_atom": 199, "magnetic_order": "none"}, "notes_on_the_results": {"notes": ["The free electrons' plasma energy is 11.39 eV (12.0 across c and 10.1 along c). The plasmon is given for light polarised across c, where the crystal conducts best. With the transitions between bands, the lowest plasmon lies at 13.50 eV, where that polarisation's ε₁ rises through zero and ε₂, with the free electrons' part, is 0.08.", "For light polarised across c, the ε₂ of the transitions between bands is already over 1 at 0.3 eV, the lowest energy that is looked at, so no onset is given. A clear window, in which it stays under 1 just above the plasmon, is looked for only where the plasmon lies under 5 eV.", "At 633 nm, depending on the polarisation, it reflects 92% across c and 87% along c, a contrast of 5 points.", "The absorption of a small sphere of it in water has no strong, clear peak between 0.5 and 5 eV, but rises to 29 μm² per μm³ by 5 eV. The sphere's plasmon needs ε₁ near −3.5 and a small ε₂.", "The remaining notes are on the crystal's structure and ground state.", "The crystal's relaxation moved far from the starting structure."]}, "run_times": {"this_property": ["r²SCAN single point with independent-particle optics (3 atoms, 1,125 k-points, 42 bands, k·p interpolation between the k-points): 51 s on 4 vCPUs (AMD EPYC)."]}}